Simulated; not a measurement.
{"series": "Sn on Se's site in different crystals", "what_changes": "the host, in order of its band gap", "about": "These values are gathered from the members' own records, and the series may have further members that aren't given here. A pair of members is compared in the methods that have both. The methods disagree on it if two put it in opposite orders, each by more than any stated margin, and it's otherwise too close to tell if one is within that margin. Signs are counted likewise. A percentage is null where the mean size is within the margin. Agreement between methods doesn't show that they're right.", "quantities": [{"quantity": "the donor level, at which it stops being positive, in eV below the conduction-band bottom", "methods_and_checks": ["Each member is one guest atom in a supercell at one k-point, corrected for the cell's size, and usually by a larger cell in r²SCAN, which in narrow gaps has four. With VASP its structures were searched for in PBEsol and relaxed in r²SCAN, with rVV10 where that is named. The hybrids HSE06 and DD-RSH-CAM, in our DFT code, start mainly from those and from each other's, and r²SCAN's levels are set against HSE06's band edges, so the three aren't independent. Spin–orbit coupling is left out. Where an element has several sites, members may be on different ones. A value that isn't settled is left out, and the members' own records have further doubts. On 104 measured levels r²SCAN was 14% of the gap off on average, which passed our mark. It missed on 3d metals on a site and in Ge. On 105 measured levels HSE06 was 13% of the gap off on average, which passed our mark. It missed on 3d metals on a site, on interstitials and in Ge. On 98 measured levels DD-RSH-CAM was 16% of the gap off on average, which passed our mark. It missed on 3d metals on a site, on interstitials, in Ge, on single acceptors, on interstitial hydrogen and on 3d metals. The tests of the method as it's run here weren't blind: the calculation, and our rules for which values count, were refined after results on those cases had been seen, though nothing was fitted to them. In earlier blind tests against measurement, all three passed our mark on hydrogen and missed it on single donors, and r²SCAN passed it on 3d metals and missed it on single acceptors. A level in the gap is never negative, so the tally of signs says nothing here."], "members": [{"member": "PbSe (Fm-3m)", "note": "It is (+4/0) in r²SCAN+rVV10. It is (+4/−2) in HSE06 and DD-RSH-CAM.", "r²SCAN+rVV10": 0.44, "HSE06": 0.38, "DD-RSH-CAM": 0.33}, {"member": "As2Se3 (C2/m)", "note": "None is counted, though there may be one, in each method."}, {"member": "InSe (R3m)", "note": "It is (+2/0) in HSE06 and DD-RSH-CAM. It isn't settled in r²SCAN+rVV10.", "HSE06": 1.0, "DD-RSH-CAM": 1.13}, {"member": "MoSe2 (P6_3/mmc)", "note": "None was found in r²SCAN+rVV10. None is counted, though there may be one, in HSE06 and DD-RSH-CAM."}, {"member": "GeSe (Pnma)", "note": "It is (+2/0) in each method.", "r²SCAN+rVV10": 1.11, "HSE06": 1.04, "DD-RSH-CAM": 0.98}, {"member": "CdSe (P6_3mc)", "note": "It isn't settled in HSE06 and DD-RSH-CAM.", "r²SCAN+rVV10": 0.64}, {"member": "Ge4Se3S (P-1)", "note": "It is (+2/0) in each method.", "r²SCAN+rVV10": 1.18, "HSE06": 1.14, "DD-RSH-CAM": 1.07}, {"member": "Sb2Se3 (Pnma)", "note": "It is (+2/0) in r²SCAN+rVV10. It is (+4/0) in HSE06 and DD-RSH-CAM.", "r²SCAN+rVV10": 0.82, "HSE06": 0.81, "DD-RSH-CAM": 0.78}, {"member": "WSe2 (P6_3/mmc)", "r²SCAN+rVV10": 1.37, "HSE06": 1.45, "DD-RSH-CAM": 1.39}, {"member": "As2Se3 (P2_1/c)", "note": "It is (+2/0) in HSE06 and DD-RSH-CAM.", "r²SCAN+rVV10": 1.25, "HSE06": 1.27, "DD-RSH-CAM": 1.31}, {"member": "GeSe2 (I-42d)", "note": "It is (+2/0) in each method.", "r²SCAN+rVV10": 1.78, "HSE06": 1.79, "DD-RSH-CAM": 1.98}, {"member": "GeAsSe (Pnna)", "r²SCAN+rVV10": 1.66, "HSE06": 1.7, "DD-RSH-CAM": 1.79}, {"member": "ZnSe (F-43m)", "r²SCAN": 1.49, "HSE06": 1.43, "DD-RSH-CAM": 1.74}, {"member": "MgZn7Se8 (F-43m)", "r²SCAN": 1.3, "HSE06": 1.25, "DD-RSH-CAM": 1.56}, {"member": "MgZn3Se4 (P-43m)", "note": "It was also given starting structures that our other runs suggested, which other members may have lacked.", "r²SCAN": 1.53, "HSE06": 1.48, "DD-RSH-CAM": 1.81}, {"member": "Zn4SeS3 (P-43m)", "r²SCAN": 1.6, "HSE06": 1.56, "DD-RSH-CAM": 1.81}, {"member": "MgZnSe2 (P-4m2)", "note": "It was also given starting structures that our other runs suggested, which other members may have lacked.", "r²SCAN+rVV10": 1.62, "HSE06": 1.62, "DD-RSH-CAM": 1.97}], "agreement": {"margin": 0.05, "all methods": {"on_each_member's_sign": {"agree": 14, "disagree": 0}, "on_each_pair's_order": {"agree": 78, "disagree": 3, "too_close_to_tell": 10}}, "DD-RSH-CAM against HSE06": {"on_each_member's_sign": {"agree": 14, "disagree": 0}, "on_each_pair's_order": {"agree": 78, "disagree": 3, "too_close_to_tell": 10}, "mean_difference": 0.124, "mean_absolute_difference_as_percent_of_the_mean_size": 12.7, "mean_absolute_difference_in_changes_between_members_as_percent_of_their_mean_size": 43.9}, "r²SCAN+rVV10 against HSE06": {"on_each_member's_sign": {"agree": 9, "disagree": 0}, "on_each_pair's_order": {"agree": 35, "disagree": 0, "too_close_to_tell": 1}, "mean_difference": 0.00333, "mean_absolute_difference_as_percent_of_the_mean_size": 2.9, "mean_absolute_difference_in_changes_between_members_as_percent_of_their_mean_size": 10.6}, "r²SCAN against HSE06": {"on_each_member's_sign": {"agree": 4, "disagree": 0}, "on_each_pair's_order": {"agree": 5, "disagree": 0, "too_close_to_tell": 1}, "mean_difference": 0.05, "mean_absolute_difference_as_percent_of_the_mean_size": 3.5, "mean_absolute_difference_in_changes_between_members_as_percent_of_their_mean_size": 6.1}}}, {"quantity": "the acceptor level, at which it turns negative, in eV above the valence-band top", "methods_and_checks": ["Each member is one guest atom in a supercell at one k-point, corrected for the cell's size, and usually by a larger cell in r²SCAN, which in narrow gaps has four. With VASP its structures were searched for in PBEsol and relaxed in r²SCAN, with rVV10 where that is named. The hybrids HSE06 and DD-RSH-CAM, in our DFT code, start mainly from those and from each other's, and r²SCAN's levels are set against HSE06's band edges, so the three aren't independent. Spin–orbit coupling is left out. Where an element has several sites, members may be on different ones. A value that isn't settled is left out, and the members' own records have further doubts. On 104 measured levels r²SCAN was 14% of the gap off on average, which passed our mark. It missed on 3d metals on a site and in Ge. On 105 measured levels HSE06 was 13% of the gap off on average, which passed our mark. It missed on 3d metals on a site, on interstitials and in Ge. On 98 measured levels DD-RSH-CAM was 16% of the gap off on average, which passed our mark. It missed on 3d metals on a site, on interstitials, in Ge, on single acceptors, on interstitial hydrogen and on 3d metals. The tests of the method as it's run here weren't blind: the calculation, and our rules for which values count, were refined after results on those cases had been seen, though nothing was fitted to them. In earlier blind tests against measurement, all three passed our mark on hydrogen and missed it on single donors, and r²SCAN passed it on 3d metals and missed it on single acceptors. A level in the gap is never negative, so the tally of signs says nothing here."], "members": [{"member": "PbSe (Fm-3m)", "note": "It is (+4/−2) in HSE06 and DD-RSH-CAM.", "r²SCAN+rVV10": 0.3, "HSE06": 0.34, "DD-RSH-CAM": 0.21}, {"member": "Bi2Se3 (R-3m)", "r²SCAN+rVV10": 0.67, "HSE06": 0.82, "DD-RSH-CAM": 0.72}, {"member": "As2Se3 (C2/m)", "note": "It is (0/−2) in each method.", "r²SCAN+rVV10": 0.59, "HSE06": 0.71, "DD-RSH-CAM": 0.65}, {"member": "InSe (R3m)", "note": "It isn't settled in r²SCAN+rVV10.", "HSE06": 0.75, "DD-RSH-CAM": 0.87}, {"member": "MoSe2 (P6_3/mmc)", "r²SCAN+rVV10": 0.62, "HSE06": 0.56, "DD-RSH-CAM": 0.59}, {"member": "GeSe (Pnma)", "r²SCAN+rVV10": 0.74, "HSE06": 0.84, "DD-RSH-CAM": 0.85}, {"member": "CdSe (P6_3mc)", "note": "It isn't settled in HSE06 and DD-RSH-CAM.", "r²SCAN+rVV10": 1.44}, {"member": "Ge4Se3S (P-1)", "r²SCAN+rVV10": 0.75, "HSE06": 0.82, "DD-RSH-CAM": 0.82}, {"member": "Sb2Se3 (Pnma)", "note": "It is (0/−2) in each method.", "r²SCAN+rVV10": 1.11, "HSE06": 1.17, "DD-RSH-CAM": 1.13}, {"member": "WSe2 (P6_3/mmc)", "r²SCAN+rVV10": 0.64, "HSE06": 0.6, "DD-RSH-CAM": 0.64}, {"member": "As2Se3 (P2_1/c)", "r²SCAN+rVV10": 1.57, "HSE06": 1.67, "DD-RSH-CAM": 1.75}, {"member": "GeSe2 (I-42d)", "note": "It is (0/−2) in each method.", "r²SCAN+rVV10": 1.74, "HSE06": 1.84, "DD-RSH-CAM": 2.09}, {"member": "GeAsSe (Pnna)", "r²SCAN+rVV10": 1.56, "HSE06": 1.71, "DD-RSH-CAM": 1.77}, {"member": "ZnSe (F-43m)", "note": "It isn't settled in r²SCAN.", "HSE06": 1.76, "DD-RSH-CAM": 2.15}, {"member": "MgZn7Se8 (F-43m)", "note": "It isn't settled in r²SCAN.", "HSE06": 1.69, "DD-RSH-CAM": 2.1}, {"member": "MgZn3Se4 (P-43m)", "note": "It was also given starting structures that our other runs suggested, which other members may have lacked.", "r²SCAN": 1.82, "HSE06": 1.91, "DD-RSH-CAM": 2.33}, {"member": "Zn4SeS3 (P-43m)", "r²SCAN": 2.06, "HSE06": 2.09, "DD-RSH-CAM": 2.55}, {"member": "MgZnSe2 (P-4m2)", "note": "It was also given starting structures that our other runs suggested, which other members may have lacked.", "r²SCAN+rVV10": 2.03, "HSE06": 2.14, "DD-RSH-CAM": 2.57}], "agreement": {"margin": 0.05, "all methods": {"on_each_member's_sign": {"agree": 17, "disagree": 0}, "on_each_pair's_order": {"agree": 116, "disagree": 2, "too_close_to_tell": 18}}, "DD-RSH-CAM against HSE06": {"on_each_member's_sign": {"agree": 17, "disagree": 0}, "on_each_pair's_order": {"agree": 119, "disagree": 2, "too_close_to_tell": 15}, "mean_difference": 0.139, "mean_absolute_difference_as_percent_of_the_mean_size": 14.1, "mean_absolute_difference_in_changes_between_members_as_percent_of_their_mean_size": 33.5}, "r²SCAN+rVV10 against HSE06": {"on_each_member's_sign": {"agree": 12, "disagree": 0}, "on_each_pair's_order": {"agree": 57, "disagree": 0, "too_close_to_tell": 9}, "mean_difference": -0.075, "mean_absolute_difference_as_percent_of_the_mean_size": 8.3, "mean_absolute_difference_in_changes_between_members_as_percent_of_their_mean_size": 10.9}, "r²SCAN against HSE06": {"on_each_member's_sign": {"agree": 2, "disagree": 0}, "on_each_pair's_order": {"agree": 1, "disagree": 0}, "mean_difference": -0.06, "mean_absolute_difference_as_percent_of_the_mean_size": 3.0, "mean_absolute_difference_in_changes_between_members_as_percent_of_their_mean_size": 33.3}}}, {"quantity": "formation energy from the elements at 0 K, with the Fermi level in mid-gap, in eV", "methods_and_checks": ["The guest comes from its element at 0 K, and any atom that it replaces returns to its own, so no compound limits their chemical potentials. The Fermi level is in the middle of HSE06's gap, and each method has its own lowest charge there. The elements have r²SCAN's structures and magnetic orders in each method, but for weak moments and moves worth under 0.05 eV, and any change that r²SCAN found in a larger supercell is added in each. Unless it's noted otherwise, the r²SCAN and rev-vdW-DF2 values are VASP's, shifted by our DFT code's difference from it on single points in r²SCAN. The HSE06 value comes from the same code and supercells as its levels, with no dispersion forces. The rev-vdW-DF2 value comes from single points in VASP on r²SCAN's structures and spins, at each charge within 0.5 eV of the lowest in r²SCAN. HSE06's and rev-vdW-DF2's formation energies haven't been checked against measurements."], "members": [{"member": "PbSe (Fm-3m)", "r²SCAN+rVV10": 2.96, "HSE06": 3.0, "rev-vdW-DF2": 2.63}, {"member": "As2Se3 (C2/m)", "r²SCAN+rVV10": 1.11, "HSE06": 1.0, "rev-vdW-DF2": 1.12}, {"member": "InSe (R3m)", "HSE06": 3.04}, {"member": "MoSe2 (P6_3/mmc)", "r²SCAN+rVV10": 2.83, "HSE06": 2.79, "rev-vdW-DF2": 2.58}, {"member": "GeSe (Pnma)", "r²SCAN+rVV10": 2.16, "HSE06": 2.17, "rev-vdW-DF2": 1.88}, {"member": "CdSe (P6_3mc)", "note": "The charge in mid-gap is +1 in r²SCAN+rVV10, +2 in rev-vdW-DF2.", "r²SCAN+rVV10": 3.5, "rev-vdW-DF2": 2.99}, {"member": "Ge4Se3S (P-1)", "r²SCAN+rVV10": 2.17, "HSE06": 2.23, "rev-vdW-DF2": 2.0}, {"member": "Sb2Se3 (Pnma)", "r²SCAN+rVV10": 1.31, "HSE06": 1.29, "rev-vdW-DF2": 1.16}, {"member": "WSe2 (P6_3/mmc)", "r²SCAN+rVV10": 3.19, "HSE06": 3.25, "rev-vdW-DF2": 2.94}, {"member": "As2Se3 (P2_1/c)", "r²SCAN+rVV10": 1.21, "HSE06": 1.25, "rev-vdW-DF2": 0.95}, {"member": "GeSe2 (I-42d)", "r²SCAN+rVV10": 1.16, "HSE06": 1.27, "rev-vdW-DF2": 0.57}, {"member": "GeAsSe (Pnna)", "r²SCAN+rVV10": 1.86, "rev-vdW-DF2": 1.42}, {"member": "ZnSe (F-43m)", "r²SCAN": 4.12, "HSE06": 4.37, "rev-vdW-DF2": 3.77}, {"member": "MgZn7Se8 (F-43m)", "r²SCAN": 4.08, "HSE06": 4.34, "rev-vdW-DF2": 3.76}, {"member": "MgZn3Se4 (P-43m)", "note": "It was also given starting structures that our other runs suggested, which other members may have lacked.", "r²SCAN": 4.27, "HSE06": 4.4, "rev-vdW-DF2": 3.96}, {"member": "Zn4SeS3 (P-43m)", "r²SCAN": 4.55, "HSE06": 4.81, "rev-vdW-DF2": 4.21}, {"member": "MgZnSe2 (P-4m2)", "note": "It was also given starting structures that our other runs suggested, which other members may have lacked.", "r²SCAN+rVV10": 4.55, "HSE06": 4.66, "rev-vdW-DF2": 4.07}], "agreement": {"margin": 0.1, "all methods": {"on_each_member's_sign": {"agree": 16, "disagree": 0}, "on_each_pair's_order": {"agree": 100, "disagree": 2, "too_close_to_tell": 10}}, "HSE06 against rev-vdW-DF2": {"on_each_member's_sign": {"agree": 14, "disagree": 0}, "on_each_pair's_order": {"agree": 80, "disagree": 2, "too_close_to_tell": 9}, "mean_difference": 0.374, "mean_absolute_difference_as_percent_of_the_mean_size": 15.4, "mean_absolute_difference_in_changes_between_members_as_percent_of_their_mean_size": 17.3}, "r²SCAN+rVV10 against rev-vdW-DF2": {"on_each_member's_sign": {"agree": 12, "disagree": 0}, "on_each_pair's_order": {"agree": 58, "disagree": 0, "too_close_to_tell": 8}, "mean_difference": 0.308, "mean_absolute_difference_as_percent_of_the_mean_size": 15.3, "mean_absolute_difference_in_changes_between_members_as_percent_of_their_mean_size": 16.4}, "r²SCAN against rev-vdW-DF2": {"on_each_member's_sign": {"agree": 4, "disagree": 0}, "on_each_pair's_order": {"agree": 5, "disagree": 0, "too_close_to_tell": 1}, "mean_difference": 0.33, "mean_absolute_difference_as_percent_of_the_mean_size": 8.4, "mean_absolute_difference_in_changes_between_members_as_percent_of_their_mean_size": 9.1}}}]}